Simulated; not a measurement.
{"formula": "Ti2AsTe6", "space_group": "C2/m", "property": "Bader charges", "method": {"name": "r²SCAN+rVV10, with Bader's analysis of the density", "program": "our DFT code", "known_error": "In our tests on over 100 crystals, our DFT code's and VASP's mean charges of an element differed by 0.01 e in the median, and by about 0.3 e at most, in perchlorates, where our DFT code's match a calculation with all the electrons."}, "notes": ["Sites are numbered by element in the order of the structure's list, and are given only where an element's atoms differ by 0.05 e or more.", "A Bader charge is not an oxidation state: in a salt it's usually smaller, and in an alloy it also counts how the atoms share the space.", "Our own script averages the atoms' charges, and gives any maximum of the density on a bond between two like atoms of a non-metal or metalloid to those atoms.", "Electrons between the atoms, as in an electride, count as an atom's unless the density has a maximum there.", "The values leave out spin–orbit coupling."], "structure": {"cell": {"a": 17.802, "b": 3.765, "c": 7.989, "beta": 105.05}, "sites": [["Ti", "4i", 0.329, 0, 0.6505], ["As", "2a", 0, 0, 0], ["Te", "4i", 0.1657, 0, 0.094], ["Te", "4i", 0.1695, 0, 0.6029], ["Te", "4i", 0.4894, 0, 0.7283]], "relaxed_in": "r²SCAN+rVV10", "starting_structure": "a calculated one from the Alexandria database"}, "values": {"mean_charges_e": {"Ti": 1.49, "As": 0.19, "Te": -0.53}, "charges_of_unlike_sites_e": {"Te1": -0.52, "Te2": -0.75, "Te3": -0.31}, "mean_basin_volumes_Å3": {"Ti": 10.9, "As": 19.4, "Te": 36.2}}, "ground_state": {"method": "r²SCAN+rVV10", "program": "our DFT code", "energy_above_hull_meV_per_atom": 47, "magnetic_order": "none"}, "run_times": {"this_property": ["Our DFT code, r²SCAN+rVV10 single point with Bader charges (9 atoms, 405 k-points): 20 s on 16 vCPUs (AMD EPYC)."]}}